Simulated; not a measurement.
{"formula": "ZnNi2F6", "space_group": "P4_2/mnm", "property": "magnetic ordering temperature, exchange couplings and magnons", "method": {"name": "r²SCAN+U (U = 2.4 eV on Ni) fit to collinear orders' energies, with a classical Monte Carlo", "program": "The DFT code and UppASD 6.0.2", "known_error": "On oxides and fluorides with a U it was mostly too low, and came within a quarter of the measured ordering temperature for 7 of 9 in our first test but only 1 of 11 in a second, where it gave 0.1 to 2 times the measured one, and it was far too high for a ferromagnetic iodide."}, "notes": ["The couplings are from the energies of collinear orders, with the relaxed crystal held. 18 runs were made, in cells of up to 36 atoms. The k-meshes have 24 to 75 points.", "The magnons are from linear spin-wave theory without anisotropy.", "The Curie–Weiss temperature is much rougher than an ordering temperature, and can have the wrong sign where couplings compete.", "A coupling's neighbours are the number of such pairs that an atom of its first site has, on average.", "With the same couplings, quantum spins S would have mean-field and Curie–Weiss temperatures (S + 1)/S times as large as these classical ones.", "With a U the couplings and magnons may still be too strong. Classical spins order too low, which can hide that in the temperature.", "The remaining notes are on the crystal's structure and ground state.", "In our tests on five chlorides and bromides, the gap in r²SCAN with a U was up to 1.5 eV too narrow. We have tested no fluoride, whose gap may be several eV too narrow.", "r²SCAN+U can choose the wrong magnetic order, or give one to a crystal that really has none."], "values": {"neel_temperature_K": 26, "mean_field_temperature_K": 42, "curie_weiss_temperature_K": -46, "model_keeps_the_order": true, "magnon_bandwidth_meV": 11, "fastest_magnon_speed_km_per_s": 3.6, "slowest_magnon_speed_km_per_s": 2.2, "mean_spins_with_what_they_induce_μB": {"Ni": 2.0}, "chief_couplings": [{"pair": "Ni–Ni", "distance_Å": 3.1, "neighbours": 1, "spins": "opposed", "J_meV": -0.24}, {"pair": "Ni–Ni", "distance_Å": 3.65, "neighbours": 4, "spins": "opposed", "J_meV": -2.66}, {"pair": "Ni–Ni", "distance_Å": 4.67, "neighbours": 4, "spins": "parallel", "J_meV": -0.01}, {"pair": "Ni–Ni", "distance_Å": 5.61, "neighbours": 4, "spins": "opposed", "J_meV": -0.1}, {"pair": "Ni–Ni", "distance_Å": 5.7, "neighbours": 8, "spins": "parallel", "J_meV": 0.02}, {"pair": "Ni–Ni", "distance_Å": 6.19, "neighbours": 1, "spins": "opposed", "J_meV": -0.08}, {"pair": "Ni–Ni", "distance_Å": 6.61, "neighbours": 2, "spins": "parallel", "J_meV": -0.31}]}, "structure": {"cell": {"a": 4.675, "c": 9.289}, "sites": [["Zn", "2a", 0, 0, 0], ["Ni", "4e", 0, 0, 0.3332], ["F", "4f", 0.305, 0.305, 0], ["F", "8j", 0.3027, 0.3027, 0.3322]], "relaxed_in": "r²SCAN+U (U = 2.4 eV on Ni)", "starting_structure": "a calculated one from the Alexandria database"}, "ground_state": {"method": "r²SCAN+U", "program": "dft", "energy_above_hull_meV_per_atom": 1, "magnetic_order": "antiferromagnetic"}, "notes_on_the_results": {"notes": ["They are fitted to E = −Σ J e·e over pairs of unit vectors, so a positive J favours parallel spins. There are 9 couplings, out to 7.3 Å, which take in those of longer bonds. Of the couplings, 1 is too small to tell from none, and taken as none. The fit has no separate term for one bond within that reach. The fit misses the energies by 0.00 meV per spin, where those energies span 11 meV per spin.", "All of one atom's couplings add up to: Ni +10.8 meV. In such a sum each counts as positive where it favours this order. In the model, parallel spins lie 11 meV per spin above this order, with the structure held.", "In the model this order is stable against every small turn, so no spiral, canting or other order lies lower."]}, "run_times": {"this_property": ["r²SCAN+U single point, 12 runs (spin-polarised): from 11 s (18 atoms, 75 k-points) to 59 s (36 atoms, 24 k-points) on 4 vCPUs (AMD EPYC), summing to 6.7 min.", "r²SCAN+U single point, 6 runs (36 atoms, spin-polarised): from 10 s to 13 s (both of those: 32 k-points) on 16 vCPUs (AMD EPYC), summing to 71 s.", "UppASD, classical Heisenberg Monte Carlo temperature scan with the model's ground state and spin waves (4 spins and 48 couplings per cell, supercells of some thousands of spins): 22 s on 16 vCPUs (Intel Xeon).", "Together these used 51 vCPU-minutes."]}}